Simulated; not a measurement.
{"formula": "VW6Mo", "space_group": "Cmmm", "property": "optical response and colour of a metal", "method": {"name": "r²SCAN", "program": "dft", "known_error": "In our tests on 21 metals, its reflectance near 633 nm missed the measured one by 4 percentage points in the median, but by 19 to 28 in copper, TiN and AuAl₂, and in an earlier test by 38 in VN."}, "notes": ["The spectrum is that of independent particles, without local fields or spin–orbit coupling. The free electrons' damping isn't calculated, but taken as 0.1 eV. The transitions between bands are smeared by 0.1 eV, and their lifetimes, which would smooth peaks and dips, are left out.", "A reflectance is a flat surface's at normal incidence, and the colour is that of its mirror reflection in daylight. They and ε are means over polarisations. The film is free-standing and has that mean ε, and the sunlight is AM1.5G. The sphere is far smaller than the wavelength, and a value for a range is a mean over photon energy.", "The lowest plasmon is taken as the first energy at which ε₁ rises through zero with an ε₂ under 2, or under 5 if that zero is sharp. The strongest peak of energy loss can lie far higher. Over 8 eV ε₁ often grazes zero, so the plasmon can be many eV wide, and another zero could have counted. Its energy hasn't been tested against measurement."], "values": {"unscreened_plasma_energy_of_free_electrons_eV": 6.9, "least_unscreened_plasma_energy_over_polarisations_eV": 6.84, "polarisation_of_plasmon_and_onset": "none, as they are those of the mean ε", "lowest_plasmon_eV": 15.73, "interband_onset_eV": null, "reflectance_percent": {"450 nm": 53, "550 nm": 55, "633 nm": 58, "650 nm": 58}, "permittivity_at_633_nm": {"ε1": -0.22, "ε2": 25}, "interband_ε2": {"0.5 eV": 24, "0.75 eV": 25, "1 eV": 31, "1.25 eV": 34, "1.5 eV": 32, "2 eV": 24, "3 eV": 22, "5 eV": 24}, "plasmonic_quality_−ε1/ε2_at_633_nm": 0.01, "colour_CIELAB": {"L*": 79, "a*": 1, "b*": 2, "C*": 3}, "sunlight_absorbed_by_an_opaque_piece_percent": 38, "daylight_through_a_10_nm_film_percent": 19, "width_of_hyperbolic_range_eV": 0.0, "absorption_of_a_small_sphere_in_water_um2_per_um3": {"400 to 700 nm": 11, "700 to 1350 nm": 4.2}, "mean_interband_ε2_from_800_to_2500_nm": 29}, "structure": {"cell": {"a": 6.294, "b": 8.891, "c": 4.446}, "sites": [["V", "2a", 0, 0, 0], ["W", "4e", 0.25, 0.25, 0], ["W", "4h", 0.2476, 0, 0.5], ["W", "4j", 0, 0.2483, 0.5], ["Mo", "2b", 0.5, 0, 0]], "relaxed_in": "r²SCAN", "starting_structure": "a calculated one from the Alexandria database"}, "ground_state": {"method": "r²SCAN", "program": "dft", "energy_above_hull_meV_per_atom": 6, "magnetic_order": "none"}, "notes_on_the_results": {"notes": ["The free electrons' plasma energy is 6.90 eV (6.9 along a, 6.8 along b and 6.9 along c). The mean ε₁ first rises through zero at 1.99 eV, but with an ε₂ of 25 that is too damped to count as a plasmon. The lowest zero that is sharp, or has little loss, is the plasmon at 15.73 eV.", "Up to 8 eV, the mean ε₂ of the transitions between bands has local peaks of 34 at 1.2 eV and 25 at 5.2 eV. It is already over 1 at 0.3 eV, the lowest energy that is looked at, so no onset is given. A clear window, in which it stays under 1 just above the plasmon, is looked for only where the plasmon lies under 5 eV.", "At 633 nm, by axis, ε is −0.73 + 26i along a, −0.24 + 26i along b and 0.32 + 25i along c.", "The absorption of a small sphere of it in water has no strong, clear peak between 0.5 and 5 eV, but rises to 22 μm² per μm³ by 5 eV. The sphere's plasmon needs ε₁ near −3.5 and a small ε₂.", "From 1.94 eV to 2.03 eV, ε₁ is negative for one polarisation and positive for another, and that is the widest of several such stretches. But to count as hyperbolic it has to be larger in size than ε₂ in both, and no such range is 0.05 eV wide. Within that stretch it comes nearest at 1.98 eV, where ε is −0.53 + 25i along a, −0.11 + 25i along b and 0.48 + 25i along c."]}, "run_times": {"this_property": ["r²SCAN single point with independent-particle optics (8 atoms, 490 k-points, 245-point k-mesh for the optics, 139 bands, k·p interpolation between the k-points): 2.1 min on 4 vCPUs (AMD EPYC)."]}}